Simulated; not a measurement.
{"property": "adsorption energy", "adsorbate": "Hhfac", "adsorbate_name": "hexafluoroacetylacetone (enol)", "adsorbate_formula": "C5H2F6O2", "surface": "amorphous SiO₂ with 4.1 OH per nm²", "series": ["Adsorption of the β-diketones on amorphous SiO₂ with 4.1 OH per nm², changing the end groups", "Adsorption of Hhfac on hydroxylated amorphous oxides, changing the oxide", "Adsorption of Hhfac on hydroxylated SiO₂, changing its form and face", "Adsorption of Hhfac on the metals, nitrides and oxides that meet in selective deposition, changing the surface", "Adsorption of Hhfac on amorphous SiO₂, changing how the surface is ended"], "definition": "The energy of the slab with one adsorbate, less those of the relaxed clean slab and the free adsorbate, so that a negative one means binding. It has no zero-point, thermal or spin–orbit term.", "method": "Plane-wave PAW DFT, with a dipole correction and Gaussian smearing of 0.01 eV, extrapolated to none. r²SCAN+rVV10 relaxed the slabs at a cutoff of 570 eV with the Γ point. rev-vdW-DF2, RPBE-D3, HSE06-D3 and ωB97M-V are self-consistent single points on those structures, at 510 eV (570 for ωB97M-V). D3 is the dftd3 library's, with zero damping for RPBE and Becke–Johnson damping for HSE06. The free adsorbate is in a box, at Γ, relaxed from a conformer that the learned potential OrbMol chose. The DFT code's cutoffs are the middle of a smooth edge, and its single points have its search for lower electronic states. The slab's runs have no spin, and that with the adsorbate was tested for a magnetic state.", "slab": "The slab was cut from a glass that the learned potential PET-MAD-S 1.6 quenched from the melt, and that r²SCAN+rVV10 relaxed to zero stress. Its lower part is held, and the cut bonds there are capped with H or OH. That potential chose which silanols to condense, and annealed the top, and r²SCAN+rVV10 then chose among several forms. Its cell has 60 O, 29 Si and 12 H, and one adsorbate on one side, which is 0.69 per nm².", "search": "The learned potential PET-MAD with D3 and another learned potential proposed poses from 240 starts and 48 further moves. DFT took a few steps in 10 trials, and went on to relax 4. The search was for the whole molecule, and didn't look for its reactions, whose products may lie much lower. Starts were put in contact, so a barrier may lie between the gas and a structure here.", "known_errors": "Against 14 measured energies of small molecules on hydroxylated silica, r²SCAN+rVV10 failed our check. It missed them by 0.51 eV on average (95% of their mean), mostly binding too strongly, and changes between like cases by 0.30 eV (326%). The other methods' errors in the energies were 83% in rev-vdW-DF2, 78% in RPBE-D3, 101% in HSE06-D3 and 93% in ωB97M-V. All but one of those cases set a powder against the best site of a small patch of glass, which has deep hollows and strained Si. They leave out additions across a Si–O bond, by a rule made after the first results. On quartz, the one crystal, r²SCAN+rVV10's error was 5%. None of those adsorbates had F. In 76 adsorptions of molecules on silicon and, less often, its oxide and nitride, mostly weak ones, the mean differences from our values corrected to CCSD(T) were 8% (0.05 eV) for r²SCAN+rVV10, 10% for rev-vdW-DF2, 12% for ωB97M-V, 15% for RPBE-D3 and 17% for HSE06-D3. In 70 random cases, two searches that were at least as thorough as this one differed by over 0.05 eV in five (by up to 1.2 eV, or about 50%), and in a sixth only one of them found a minimum with the molecule whole. So a lower structure is missed in a few per cent or more. In 25 cases, 1.3 to 2 times the area moved the energy by 0.02 eV on average (1%), and 0.19 at most. In 27 cases on nine crystalline faces, a slab half as thick again moved it by 0.01 eV on average (1%) and 0.08 at most, but on rutile TiO₂(110) the thickness moved it by up to 0.3 eV (12%). ", "notes": ["This is one patch of 1.5 nm² of one glass, whose sites differ from each other and from other patches'. It has strained small rings, and hollows about 5 Å deep.", "The energies here count from a higher, metastable form."], "adsorption_energy_eV": {"r²SCAN+rVV10": -0.92, "rev-vdW-DF2": -0.8, "RPBE-D3": -0.76, "HSE06-D3": -0.84, "ωB97M-V": -0.91}, "agreement": "The 5 functionals agree on the sign. They span 0.16 eV, or 17% of r²SCAN+rVV10's value.", "log10_of_the_desorption_rate_per_s": {"about": "Only an estimate, which takes the binding energy for the barrier. Its prefactor of 1e16 per second is assumed, and could be off by two or three powers of ten. Each 0.1 eV of error in the energy is about another, and r²SCAN+rVV10 mostly binds too strongly, so the true rate is probably higher, and may lie outside the range. A reaction may come first.", "150 °C": {"r²SCAN+rVV10": 5, "range_over_the_functionals": [5, 7]}, "300 °C": {"r²SCAN+rVV10": 8, "range_over_the_functionals": [8, 9]}}, "in_r²SCAN+rVV10": {"geometry": {"about": "A bond here is a distance within 0.4 Å of the sum of two covalent radii, or 0.3 Å with H.", "binding": "No atom of it is within bonding distance of the surface. It accepts 1 hydrogen bond.", "hydrogen_bonds_ang": [{"surface O–H···O": 1.84}], "height_of_its_lowest_F_over_the_outermost_O_ang": -1.49, "its_most_changed_bonds_free_and_adsorbed_ang": {"C–F": [[1.324, 1.345], [1.345, 1.334], [1.337, 1.331], [1.345, 1.341]], "O–H": [[1.011, 0.997]], "C–C": [[1.428, 1.415], [1.363, 1.367], [1.518, 1.521], [1.541, 1.541]]}, "largest_move_in_the_slab_but_for_H_ang": {"O": 0.19}, "shortest_distance_to_its_periodic_images_ang": 7.37}, "parts_of_the_energy_eV": {"straining_the_slab": 0.09, "straining_the_adsorbate": 0.03, "joining_the_two_in_those_shapes": -1.04}, "rVV10's_term_within_the_whole_eV": -0.43, "bader_charges_e": {"net_on_the_adsorbate's_atoms": 0.01, "at_its_closest_bonds_before_and_after": {"surface H (which had bonds to 1 O)": [0.61, 0.65], "adsorbate O (which had bonds to 1 C)": [-1.15, -1.18]}}, "dipole_of_the_free_adsorbate_debye": 0.79, "shift_of_the_vacuum_level_on_adsorption_eV": 0.1, "other_relaxed_structures": [{"binding": "No atom of it is within bonding distance of the surface. It donates 1 hydrogen bond and accepts 2 hydrogen bonds.", "energy_from_the_same_zero_eV": -0.88}], "structure": {"about": "In Å, from the slab's nearest atom, with z along the outward normal.", "cell_ang": [[12.048, 0.0, 0.0], [-0.184, 12.041, 0.0], [0.0, 0.0, 32.0]], "adsorbate": ["O 1.80 -0.23 0.34", "C 2.71 0.61 0.43", "C 3.93 0.41 1.12", "C 4.13 -0.80 1.72", "O 3.28 -1.79 1.75", "C 5.43 -1.14 2.43", "F 6.24 -0.09 2.50", "F 6.07 -2.12 1.78", "F 5.18 -1.57 3.68", "C 2.52 1.98 -0.25", "F 3.40 2.14 -1.23", "F 1.28 2.10 -0.76", "F 2.68 2.98 0.63", "H 4.70 1.16 1.13", "H 2.49 -1.49 1.21"], "nearest_atoms_of_the_slab": ["H 0.00 0.00 0.00", "H -0.24 3.80 -0.14", "O 7.11 1.97 0.26", "O -0.96 0.12 -0.03", "O 6.19 -0.09 -0.98", "O 2.42 -3.34 -1.03", "O 1.66 3.78 -3.28", "O 1.91 1.11 -3.70", "O 4.72 -2.17 -0.98", "O 7.29 -2.60 -1.07", "O -0.93 4.46 -0.11", "O -1.35 1.03 -2.50", "O 2.92 -1.21 -2.64", "H 7.42 2.90 0.18", "Si 6.11 -1.59 -1.55", "Si 7.32 1.07 -1.04", "Si 1.26 2.51 -4.25", "Si 3.52 -2.57 -1.97", "H 7.18 -4.56 -0.75", "Si -1.78 -0.07 -1.39", "H 8.18 -2.45 -1.40", "O 7.07 1.96 -2.40"]}}, "orbital_levels_from_the_vacuum_eV": {"about": "A thin slab's edges differ from a thick crystal's, and may be those of either face. An empty level within 1.2 eV of the vacuum is left out.", "r²SCAN+rVV10": {"clean_slab_over_the_whole_zone": {"highest_filled": -8.15, "lowest_empty": -1.94}, "free_adsorbate": {"highest_filled": -7.6, "lowest_empty": -3.84}, "with_the_adsorbate_on_the_mesh": {"highest_filled": -7.8, "lowest_empty": -4.24, "shares_of_those_on_the_adsorbate": [0.96, 0.99]}}, "HSE06": {"clean_slab_over_the_whole_zone": {"highest_filled": -9.09, "lowest_empty": -1.75}, "free_adsorbate": {"highest_filled": -8.16, "lowest_empty": -3.49}, "with_the_adsorbate_on_the_mesh": {"highest_filled": -8.33, "lowest_empty": -3.87, "shares_of_those_on_the_adsorbate": [0.97, 0.99]}}}, "runs_below": "They are those on the slab with its adsorbate, and any that ran out of memory. The references' had like inputs, and are left out with their warnings. The first steps were stopped after six on purpose, which the DFT code can call a failure.", "run_times": ["relaxations with a learned potential, and not DFT (116 atoms): 71 s on one shared H100.", "search for poses with the learned potential PET-MAD-S 1.6.0 and D3 (116 atoms): 1,865 s on 16 vCPUs (AMD EPYC).", "r²SCAN+rVV10 first steps from several poses in the DFT code, 3 runs (116 atoms): 119 to 248 s each on 8 vCPUs (AMD EPYC).", "r²SCAN+rVV10 relaxation, 4 runs (116 atoms): 132 to 301 s each on 8 vCPUs (AMD EPYC).", "r²SCAN+rVV10 single point, 3 runs (116 atoms): 78 to 162 s each on 8 vCPUs (AMD EPYC).", "rev-vdW-DF2 and RPBE single points (116 atoms): 38 s on 8 vCPUs (AMD EPYC).", "HSE06 single point (116 atoms): 20 s on one H200.", "ωB97M-V single point (116 atoms): 33 s on one H200."]}